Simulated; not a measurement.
{"title": "HCl turning NH₂ into NH₃, on bare β-Mo₂N(001) (after 2 HCl)", "sort": "an anion's removal by an acid", "process": "chemical etching, by neutral molecules or atoms in a vacuum, with no ions, light or solvent", "equation": "*Mo + *NH₂ + HCl(g) → *Mo–Cl + NH₃(g)", "notation": "A star marks an atom that is bound to the rest of the solid, a dot a dangling bond, and (g) one molecule or atom in the gas. A cation is written with every halogen that touches it, shared ones included, and without its other anions, so that isn't its valence.", "surface": "bare β-Mo₂N(001). The surface had already been through *Mo + *N + HCl(g) → *Mo–Cl + *N–H. Then came *Mo + *NH + HCl(g) → *Mo–Cl + *NH–H. Each earlier step gave the lowest such product that a search found, whatever its barrier.", "molecules": ["HCl, hydrogen chloride"], "series": [{"series": "A molecule parts over two of the surface's atoms (the etchant: HCl; the proton's relay: none; the earlier steps: 2 × HCl on one anion; the atoms to which its halves are drawn: a cation and NH₂)", "what_changes": "the surface and its site", "here": "bare β-Mo₂N(001); Mo and NH₂"}, {"series": "A molecule parts over two of the surface's atoms (the etchant: HX; the proton's relay: none; the surface: bare β-Mo₂N(001); the earlier steps: 2 × HX on one N; the atoms to which its halves are drawn: Mo and NH₂)", "what_changes": "the halogen X", "here": "Cl"}], "method": {"slab": "The slab was cut from the bulk crystal, with 4 atomic layers. The lowest 2 are held at the bulk's places. The best arrangements from annealing with the learned potential PET-MAD-S were at most 0.01 eV lower in DFT. For this record DFT relaxed all but the 48 held atoms of the slab's 100 (Mo₆₄N₃₂H₂Cl₂), in a periodic cell of 12.01 by 12.01 Å at 90° (1.44 nm²) that is 22.5 Å high.", "dft": "Plane-wave PAW DFT, with a cutoff of 510 eV (around which the plane waves fade out), a 3×3 mesh of k-points centred on Γ, Gaussian smearing of 0.2 eV and a dipole correction. Each gas is one molecule in a box, at the same cutoff. Structures were converged on r²SCAN+rVV10's own forces, to 0.03 eV/Å unless a doubt says otherwise, by our optimiser, in which a learned potential only chooses the next point. Each energy is then a single point with a search for lower electronic states, magnetic ones included. The values in rev-vdW-DF2 and RPBE are such single points on r²SCAN+rVV10's structures, and not those methods' own minima or saddles. RPBE has no dispersion term, so can put a state that dispersion binds, as it does a large adsorbed molecule, far too high.", "search": "Paths were searched with the potential PET-MAD (PET-MAD-S 1.6, learned from r²SCAN without spin), with D3(BJ) added. From 5 choices of reacting atoms it relaxed 240 poses with the bonds half made, tried to climb from 11 of them to saddles, and drove the bonds from 78 other starts, and found 0 paths. The choices were of these sorts: over two bonded atoms; over two atoms that aren't bonded. 2 of the lowest paths were then tried in DFT. A path, or another reaction altogether, may exist. Beside those counts, a second search from 27 new starts, with another learned potential, offered DFT two further paths. The lowest product was also sought by a second search, from new starts.", "zero_point_terms": "They are harmonic, from the vibrations of 15 atoms at and around the reacting bonds, with all the others held.", "warnings": "The optimiser's points go through the program's interface for dynamics, which can warn of a trajectory's energy whenever the search jumps to an unrelated structure. A real change of electronic state at a given structure shows against its single point, and is then listed as a doubt."}, "known_errors": ["This sort of step hasn't been checked against measurements. Where 17 saddles from the same search were set against experiments, mostly for small molecules on silicon and metals, r²SCAN+rVV10's energy from the gas was off by 0.38 eV on average (70% of their mean size), and too low in 16. In a related check of 14 measured bonds of H, O, Cl and I atoms to metals, r²SCAN+rVV10 overbound by a mean 12% (28% in the four with a halogen), where RPBE erred by 5%.", "In a random 44 steps with a whole barrier, a harder search from another seed moved that by a mean 0.04 eV (3%), and lowered no highest saddle by over 0.05 eV, but in two it found only a barrier 0.3 or 0.5 eV (5 or 48%) higher. Of eight with a partial or stray path, it lowered one by 1.05 eV (75% of those barriers' mean). Of 11 with no barrier, it gave a saddle in one. ", "Energies are electronic ones, extrapolated to no smearing, with no zero-point, thermal or entropy terms and no spin–orbit coupling. They hold for this slab and coverage, and the slab's size wasn't varied for this case.", "A surface that earlier steps prepared may not be in its lowest form. "], "doubts": ["Some of these results are doubtful; see the notes after them."], "reacting_bonds": {"mechanism_searched": "The molecule's Cl goes to Mo. Its H goes to NH₂, which leaves as NH₃.", "where_the_product's_search_began": "over two bonded atoms", "bonds_to_form": ["Mo77–Cl101", "N81–H102"], "bonds_to_break": ["Cl101–H102"], "bonds_free_to_break_or_stay": ["N81–Mo77", "N81–Mo93"]}, "outcome": "No path for this step was found, so the barrier is unknown. The search ended thus: “A fragment took another site first.” The product is the lowest that a separate search with the potential found, relaxed by DFT.", "values": [{"quantity": "barrier", "definition": "No path was found.", "eV": null}, {"quantity": "reaction energy", "definition": "The energy of the products apart less that of the reactants apart. It's negative where the step releases energy.", "eV": {"r²SCAN+rVV10": -0.67, "rev-vdW-DF2": -0.6, "RPBE": -0.65}, "agreement": "The slab's 2 methods with dispersion agree on the sign, and span 0.07 eV, or 10% of r²SCAN+rVV10's value. RPBE, without dispersion, has the same sign as r²SCAN+rVV10.", "zero_point_term_to_add_eV": {"r²SCAN+rVV10": 0.06}}], "notes": ["In rev-vdW-DF2 the atoms' moments differ much from r²SCAN+rVV10's in the surface before the step and the surface after the step.", "In RPBE the atoms' moments differ much from r²SCAN+rVV10's in the surface before the step and the surface after the step."], "states": {"about": "All of these are r²SCAN+rVV10's, unless a key names another method. An atom's number is its place in the cell, and a bonded neighbour is any atom within about 1.3 times the sum of the covalent radii, which at a saddle can be a mere contact. Stiff vibrations are the harmonic ones above 1300 cm⁻¹, of the atoms around the reacting bonds alone. Atoms' moments are Hirshfeld's. Where a molecule has no bound empty level, its LUMO is a state of its box. A d band's centre is taken from 10 eV below the Fermi level to 5 eV above. The dipole is the whole cell's, and is positive where its positive end is on top.", "in_order": [{"state": "the surface before the step", "is": "a minimum", "lengths_Å": {"N81–Mo77": 2.15, "N81–Mo93": 2.18}, "stiff_vibrations_per_cm": [1518, 3418, 3520], "bonded_neighbours_Å": {"Mo77": "N81 2.15, N86 2.33, Mo69 2.56, Mo56 2.58, Mo70 2.80, Mo94 3.14", "N81": "H98 1.01, H100 1.02, Mo77 2.15, Mo93 2.18", "Mo93": "N64 2.00, N88 2.09, N81 2.18, Mo80 3.12"}, "bader_charges_e": {"Mo77": 0.66, "N81": -1.29, "Mo93": 0.98}, "moments_muB": {"cell": -0.08, "Mo77": -0.02, "N81": 0.0, "Mo93": -0.02}, "work_function_eV": 3.92, "d_band_centres_from_the_fermi_level_eV": {"Mo77": -0.43, "Mo93": -0.47}, "cell's_moment_by_method_muB": {"r²SCAN+rVV10": 0.1, "rev-vdW-DF2": 0.0, "RPBE": 0.0}, "dipole_e_Å": 0.17}, {"state": "the arriving gas", "is": "a molecule of HCl", "lengths_Å": {"Cl101–H102": 1.28}, "stiff_vibrations_per_cm": [2972], "bonded_neighbours_Å": {"Cl101": "H102 1.28", "H102": "Cl101 1.28"}, "bader_charges_e": {"Cl101": -0.29, "H102": 0.29}, "homo_lumo_gap_eV": {"r²SCAN+rVV10": 7.77}}, {"state": "the surface after the step", "is": "a minimum", "lengths_Å": {"Mo77–Cl101": 2.5}, "bonded_neighbours_Å": {"Mo77": "N86 2.30, Cl101 2.50, Mo69 2.56, Mo56 2.61, Mo70 2.77, Mo94 3.17", "Mo93": "N64 2.00, N88 2.09, Cl101 2.50, Mo80 3.14", "Cl101": "Mo77 2.50, Mo93 2.50"}, "bader_charges_e": {"Mo77": 0.56, "Mo93": 0.9, "Cl101": -0.64}, "moments_muB": {"cell": -0.27, "Mo77": -0.03, "Mo93": -0.02, "Cl101": 0.0}, "work_function_eV": 4.23, "cell's_moment_by_method_muB": {"r²SCAN+rVV10": 0.3, "rev-vdW-DF2": 0.0, "RPBE": 0.0}, "dipole_e_Å": -0.07, "other_bonds_since_the_reactants": "Mo93–Cl101 formed"}, {"state": "the leaving gas", "is": "a molecule of NH₃", "lengths_Å": {"N81–H102": 1.01}, "stiff_vibrations_per_cm": [1669, 1669, 3474, 3591, 3592], "bonded_neighbours_Å": {"N81": "H98 1.01, H102 1.01, H100 1.01", "H102": "N81 1.01"}, "bader_charges_e": {"N81": -1.05, "H102": 0.35}, "homo_lumo_gap_eV": {"r²SCAN+rVV10": 6.23}}]}, "structures": {"about": "Positions in Å of the reacting groups and the atoms that hold them, with the vacuum along +z. The minima and saddles are r²SCAN+rVV10's. The slab is periodic in its plane, so two bonded atoms may be printed a cell apart.", "the surface before the step": "Mo56 12.02 0.00 10.27; N64 10.53 -1.50 10.10; Mo69 9.00 -0.01 10.30; Mo70 12.05 3.02 10.25; Mo77 10.50 1.33 11.87; Mo80 13.53 -1.45 11.87; N81 10.51 -0.01 13.56; N86 8.93 2.99 12.38; N88 8.94 -3.06 12.42; Mo93 10.42 -1.63 12.10; Mo94 13.61 1.71 12.12; H98 9.72 0.06 14.19; H100 11.37 0.02 14.11", "the surface after the step": "Mo56 12.02 -0.01 10.29; N64 10.53 -1.50 10.10; Mo69 9.00 -0.02 10.30; Mo70 12.04 3.02 10.26; Mo77 10.48 1.38 11.86; Mo80 13.53 -1.43 11.87; N86 8.93 3.00 12.38; N88 8.91 -3.08 12.42; Mo93 10.41 -1.66 12.09; Mo94 13.62 1.70 12.12; Cl101 10.32 0.01 13.94"}, "notes_on_the_results": {"doubts": ["In r²SCAN+rVV10 this slab is slightly lower with weak magnetic moments, which may be an artefact of the functional.", "One of the potential's lowest adsorbed complexes reacted as DFT relaxed it, by this step or another, so there may be a way with no barrier."]}, "run_times": ["search for the lowest product with the learned potential PET-MAD and D3(BJ), 3 runs (98 to 102 atoms): 209 to 350 s each on 16 vCPUs (AMD EPYC, Intel Xeon).", "r²SCAN+rVV10 relaxation, with the learned potential PET-MAD choosing the steps (96 atoms): 203 s on 16 vCPUs (AMD EPYC).", "r²SCAN+rVV10 single point, with a search for lower electronic states (96 atoms): 5,245 s on 16 vCPUs (Intel Xeon).", "r²SCAN+rVV10 relaxation of a molecule in the DFT code, with the learned potential PET-MAD choosing the steps, 3 runs (2 to 4 atoms): 11 to 22 s each on 8 vCPUs (AMD EPYC, AMD EPYC 9755).", "r²SCAN+rVV10 single point of a molecule in the DFT code, with a search for lower electronic states, 3 runs (2 to 4 atoms): 14 to 23 s each on 8 vCPUs (AMD EPYC, AMD EPYC 9755).", "r²SCAN+rVV10 relaxation, with the learned potential PET-MAD choosing the steps, 14 runs (98 to 102 atoms): 1,183 to 9,486 s each on 32 vCPUs (AMD EPYC, AMD EPYC 9755, Intel Xeon, Intel Xeon 6975P-C, Intel Xeon Platinum 8488C).", "r²SCAN+rVV10 single point, with a search for lower electronic states, 14 runs (98 to 102 atoms): 1,786 to 8,614 s each on 32 vCPUs (AMD EPYC, AMD EPYC 9755, Intel Xeon, Intel Xeon 6975P-C).", "relaxations with the learned potential PET-MAD and D3(BJ), 2 runs (98 to 100 atoms): 106 to 233 s each on 8 vCPUs (AMD EPYC, Intel Xeon).", "search for the step's paths with the learned potential PET-MAD and D3(BJ), 2 runs (102 atoms): 4,397 to 8,721 s each on 16 vCPUs (AMD EPYC).", "starts for a second search with the learned potential PET-MAD and D3(BJ), 2 runs (102 atoms): 246 to 303 s each on 8 vCPUs (AMD EPYC).", "searches for saddles and their ends with a learned potential, and not DFT, 2 runs (102 atoms): 18 to 32 s each on one shared H100.", "single points on a second search's paths with the learned potential PET-MAD and D3(BJ), 2 runs (102 atoms): 215 to 318 s each on 4 vCPUs (AMD EPYC, Intel Xeon).", "r²SCAN+rVV10 search for saddles and their ends in the DFT code, with the learned potential PET-MAD choosing the steps, 2 runs (102 atoms): 37,339 to 54,362 s each on 32 vCPUs (Intel Xeon, Intel Xeon 6975P-C).", "first guesses at the step's saddles with the learned potential PET-MAD and D3(BJ) (102 atoms): 241 s on 16 vCPUs (Intel Xeon).", "relaxations with a learned potential, and not DFT (98 atoms): 37 s on one shared H100.", "checks of the proposed structures with the learned potential PET-MAD and D3(BJ) (102 atoms): 40 s on 8 vCPUs (Intel Xeon).", "rev-vdW-DF2 single point of a molecule in the DFT code, with a search for lower electronic states, 2 runs (2 to 4 atoms): 8 to 12 s each on 8 vCPUs (AMD EPYC).", "RPBE single point of a molecule in the DFT code, with a search for lower electronic states, 2 runs (2 to 4 atoms): 5 to 9 s each on 8 vCPUs (AMD EPYC).", "rev-vdW-DF2 single point, with a search for lower electronic states, 2 runs (98 to 100 atoms): 367 to 430 s each on 32 vCPUs (AMD EPYC 9755, Intel Xeon 6975P-C).", "RPBE single point, with a search for lower electronic states, 2 runs (98 to 100 atoms): 444 to 475 s each on 32 vCPUs (AMD EPYC 9755).", "r²SCAN+rVV10 force constants by finite differences in the DFT code, 2 runs (98 to 100 atoms): 5,794 to 7,573 s each on 32 vCPUs (AMD EPYC 9755).", "r²SCAN+rVV10 force constants by finite differences in the DFT code, 2 runs (2 to 4 atoms): 21 to 50 s each on 8 vCPUs (AMD EPYC)."]}